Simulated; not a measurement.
{"formula": "CoB", "space_group": "I4_1/amd", "property": "Bader charges", "method": {"name": "r²SCAN, with Bader's analysis of the density", "program": "our DFT code", "known_error": "In our tests on over 100 crystals, our DFT code's and VASP's mean charges of an element differed by 0.01 e in the median, and by about 0.3 e at most, in perchlorates, where our DFT code's match a calculation with all the electrons."}, "notes": ["A Bader charge is not an oxidation state: in a salt it's usually smaller, and in an alloy it also counts how the atoms share the space.", "Our own script averages the atoms' charges, and gives any maximum of the density on a bond between two like atoms of a non-metal or metalloid to those atoms.", "Electrons between the atoms, as in an electride, count as an atom's unless the density has a maximum there.", "The remaining notes are on the crystal's structure and ground state.", "r²SCAN puts the magnetic metals Cr, Fe and Co too low in energy beside many of their compounds, so one that has been made can seem unstable, most of all where that element is among its competing phases."], "caution": "The crystal's structure or ground state is in some doubt; see the notes after the results.", "structure": {"origin_choice": 2, "cell": {"a": 2.933, "c": 14.265}, "sites": [["Co", "8e", 0, 0.25, 0.0698], ["B", "8e", 0, 0.25, 0.2135]], "relaxed_in": "r²SCAN", "starting_structure": "a guess, made by putting other elements into another crystal's structure, and relaxing or resizing it with learned potentials"}, "values": {"mean_charges_e": {"Co": 0.28, "B": -0.28}, "mean_basin_volumes_Å3": {"Co": 8.7, "B": 6.6}}, "ground_state": {"method": "r²SCAN", "program": "our DFT code", "energy_above_hull_meV_per_atom": 36, "magnetic_order": "ferromagnetic", "kind_of_order_is_decided_in_this_method": false}, "notes_on_the_results": {"notes": ["The remaining notes are on the crystal's structure and ground state.", "The crystal lies 36 meV per atom above another structure of this formula, a measured one (COD 9008945) in space group Pnma.", "The magnetic order is undecided, since the lowest states are too close to rank with confidence. DFT often gives a metal weak moments that the real one lacks, so this one's may not be real."]}, "run_times": {"this_property": ["Our DFT code, r²SCAN single point with Bader charges (8 atoms, 1,600 k-points, spin-polarised): 52 s on 4 vCPUs (AMD EPYC)."]}}